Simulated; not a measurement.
{"formula": "Bi3SbS6", "space_group": "P2_1/m", "property": "point defect", "of": {"defect": "S vacancy", "site": ["S", "2e", 0.7494, 0.25, 0.2005]}, "method": {"name": "HSE06 supercell at one k-point, with the atoms held where r²SCAN+rVV10 left them after a search in PBEsol, and corrected for its size", "program": "VASP 6.6.1, with our DFT code for the band gap and the permittivities, and pydefect 0.10.1 for the correction", "known_error": "Seven anion vacancies' levels were 0.5 eV from measured ones on average."}, "notes": ["Only the nearest neighbours are listed, so longer bonds may be left out.", "The remaining notes are on the crystal's structure and ground state.", "Without spin–orbit coupling, the gap in r²SCAN+rVV10 of a compound of Pb, Bi or Po can be far wider than the real one, as it is in PbTe and Bi₂Te₃.", "With spin–orbit coupling a gap in r²SCAN+rVV10 is usually too narrow, so it needn't be nearer the real one than the gap without."], "caution": "Some of these results are doubtful; see the notes after them.", "values": {"host_band_gap_eV": 1.54, "stable_charges": [2, 0], "further_charges_may_be_stable": true, "transition_levels": [{"charges": "+2/0", "above_valence_band_eV": 1.15, "below_conduction_band_eV": 0.38}]}, "structure": {"cell": {"a": 11.704, "b": 3.963, "c": 11.736, "beta": 107.53}, "sites": [["Bi", "2e", 0.0379, 0.25, 0.335], ["Bi", "2e", 0.4245, 0.25, 0.8485], ["Bi", "2e", 0.6555, 0.25, 0.571], ["Sb", "2e", 0.8138, 0.25, 0.0152], ["S", "2e", 0.0436, 0.25, 0.8898], ["S", "2e", 0.2293, 0.25, 0.2636], ["S", "2e", 0.3933, 0.25, 0.0678], ["S", "2e", 0.4298, 0.25, 0.6042], ["S", "2e", 0.7494, 0.25, 0.2005], ["S", "2e", 0.8746, 0.25, 0.5114]], "relaxed_in": "r²SCAN+rVV10", "starting_structure": "a calculated one from the Alexandria database"}, "ground_state": {"method": "r²SCAN+rVV10", "program": "our DFT code", "energy_above_hull_meV_per_atom": 32, "magnetic_order": "none"}, "notes_on_the_results": {"notes": ["Charges from +4 to 0 were calculated, in a supercell of 60 atoms whose images lie 11.7 Å apart. There, at one mean-value k-point, away from Γ, VASP relaxed 17 defect structures with PBEsol, and then, with r²SCAN+rVV10, the best at each charge that the defect held. A relaxation stops, often at its first step in the second functional, once it is predicted to gain under 4 meV more in the first or 8 meV in the second, and that gain is counted. One that runs out of steps may have up to 50 meV left. The size correction (after Kumagai and Oba) uses a static permittivity taken as 24 to 126 by axis. In our DFT code's perturbation theory with r²SCAN a polar vibration is too near zero in frequency to fix the permittivity, and that vibration is taken as real and very soft. Of three sites it is on the one that is lowest at a charge of +2, by 0.29 and 0.45 eV in PBEsol. Its other charges were started only there, and on another site its levels may differ. Of the six sites that S has, only three were calculated.", "VASP then ran HSE06 on three of the defect's structures and on the perfect cell, with the atoms held. Those are the states that were stable in r²SCAN or might become so, and the hybrid hasn't tested any other charge. The valence-band top is the perfect cell's highest level, moved by r²SCAN's step from its k-point to the true top, and the gap of 1.5 eV is HSE06's by our DFT code. These values leave out spin–orbit coupling, which narrows the ground state's gap by 0.30 eV.", "As the Fermi level rises through the gap, the defect's charge goes from +2 to 0. (+2/0) lies 1.15 eV above the valence-band top and 0.38 eV below the conduction-band bottom. It takes more than one electron at once (negative U), and there the charge +1 lies 0.24 eV higher. No negative state was found to be stable in the gap.", "Counting from the valence-band top, the study from r²SCAN+rVV10's energies, in the same gap, has (+2/0) at 1.16 eV.", "At a charge of +2, one Sb atom nearby moves 1.2 Å away from the site, and then has 5 S at 2.53 to 2.93 Å. At a charge of 0, one Sb atom nearby moves 1.2 Å away from the site, and then has 4 S at 2.50 to 3.05 Å.", "No run was made at a negative charge, since the search stops where PBEsol shows no level of the defect's own for more electrons, so such a state isn't ruled out."]}, "run_times": {"this_property": ["Our DFT code, r²SCAN single point (20 atoms, 18 k-points): 9 s on 4 vCPUs (AMD EPYC).", "Our DFT code, r²SCAN single point (20 atoms, 84 k-points): 10 s on 16 vCPUs (AMD EPYC).", "Our DFT code, r²SCAN single point with band energies, 4 runs (20 atoms): from 7 s (48 k-points, bands at 4 k-points) to 19 s (18 k-points, bands at 72 k-points) on 16 vCPUs (AMD EPYC), summing to 44 s.", "Our DFT code, HSE06 single point with band energies (20 atoms, 36 k-points, bands at 7 k-points): 45 min on 32 vCPUs (AMD EPYC).", "Our DFT code, r²SCAN DFPT Γ-point phonons, permittivity and Born charges with their ground state (20 atoms, 48 k-points, further k-points of its own for the field's response): 3.4 min on 16 vCPUs (AMD EPYC).", "Our DFT code, r²SCAN DFPT Γ-point phonons with their ground state (20 atoms, 192 k-points): 4.7 min on 16 vCPUs (AMD EPYC).", "pydefect, finite-size charge corrections, 17 runs: 2 to 3 s each on 4 vCPUs, summing to 43 s.", "Its runs, timed or not, include those on the perfect crystal, and the semilocal search for the defect's structures."]}}